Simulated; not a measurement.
{"formula": "La2PdPt3Ge4", "space_group": "P-4m2", "property": "relaxed structure and formation energy", "method": {"name": "r²SCAN", "program": "our DFT code", "known_error": "On alloys and other crystals with few anions or none in our tests, it missed measured formation enthalpies by 0.05 eV per atom and volumes by 1.5% on average. Its competing phases and elements may have used any of our builds. Put on one zero, their energies agreed within 0.13 meV per atom in nine of ten, but about one magnetic run in fifty ended in another state."}, "notes": ["A learned potential took the relaxation's first steps, and DFT finished it. No distortion of lower symmetry was looked for, except any that an order of spins or orbitals brings, so the crystal may be unstable against one.", "The values with spin–orbit coupling rest on a further run, with no atom moved. All the others leave it out. In our tests on six compounds, our DFT code and VASP differed by 0.01 eV per atom on average in the coupling's effect on the formation energy.", "The hull is built from a list of measured and predicted phases of these elements, in the same method. Most of those were relaxed by a learned potential and then loosely by DFT, which in a few left the potential's cell as it was.", "In our tests the cohesive energies of 22 transition metals missed by 0.4 eV per atom on average, and a compound carries its elements' errors in proportion.", "The states at the Fermi level are averaged over about 0.1 eV.", "A label such as Pt1 counts that element's sites, in the structure's order.", "The formation energy is relative to double hcp La, fcc Pd (ferromagnetic in r²SCAN, unlike the real metal; the moments lower that metal by about 10 meV per Pd atom), fcc Pt and diamond Ge.", "Our list of phases has no other structure of this formula, so none was compared."], "structure": {"cell": {"a": 4.417, "c": 9.971}, "sites": [["La", "2g", 0, 0.5, 0.2548], ["Pd", "1a", 0, 0, 0], ["Pt", "1b", 0.5, 0.5, 0], ["Pt", "2g", 0, 0.5, 0.6211], ["Ge", "1c", 0.5, 0.5, 0.5], ["Ge", "1d", 0, 0, 0.5], ["Ge", "2g", 0, 0.5, 0.8719]], "relaxed_in": "r²SCAN", "before_relaxation": {"source": "a calculated one from the Alexandria database", "space_group": "P-4m2", "cell": {"a": 4.435, "c": 10.068}, "sites": [["La", "2g", 0, 0.5, 0.2526], ["Pd", "1a", 0, 0, 0], ["Pt", "1b", 0.5, 0.5, 0], ["Pt", "2g", 0, 0.5, 0.6243], ["Ge", "1c", 0.5, 0.5, 0.5], ["Ge", "1d", 0, 0, 0.5], ["Ge", "2g", 0, 0.5, 0.872]]}}, "values": {"formation_energy_eV_per_atom": -1.019, "energy_above_hull_meV_per_atom": 0, "cohesive_energy_eV_per_atom": 5.47, "band_gap_eV": 0.0, "states_at_fermi_level_per_eV_per_atom": 0.51, "unenhanced_sommerfeld_coefficient_mJ_per_K2_per_mol_of_atoms": 1.2, "density_g_per_cm3": 10.76, "volume_Å3_per_atom": 19.45, "magnetic_order": "none", "formation_energy_with_spin_orbit_eV_per_atom": -1.009, "band_gap_with_spin_orbit_eV": 0.0, "states_at_fermi_level_with_spin_orbit_per_eV_per_atom": 0.51, "dimensions_of_bonding": 3, "is_polar": false, "nearest_neighbours_Å": {"Pt–Ge": 2.5, "Pd–Ge": 2.55, "La–Ge": 3.29}, "neighbours": {"La": "8 Ge (4 at 3.29 and 4 at 3.37 Å), 6 Pt (4 at 3.36 and 2 at 3.37 Å) and 2 Pd at 3.37 Å [1 more Ge at 3.82 Å]", "Pd": "4 Ge at 2.55 Å, 4 Pt at 3.12 Å and 4 La at 3.37 Å", "Pt1": "4 Ge at 2.55 Å, 4 Pd at 3.12 Å and 4 La at 3.37 Å", "Pt2": "5 Ge (1 at 2.50 and 4 at 2.52 Å) and 4 La at 3.36 Å", "Ge1 and Ge2": "4 Pt at 2.52 Å, 4 Ge at 3.12 Å and 4 La at 3.29 Å", "Ge3": "3 Pt (1 at 2.50 and 2 at 2.55 Å), 2 Pd at 2.55 Å and 4 La at 3.37 Å [1 more La at 3.82 Å]"}, "shortest_distances_of_other_pairs_Å": {"Pt–Pt": 3.95}, "lowest_mixture_of_other_formulas": [{"formula": "LaPt2Ge2", "space_group": "P2_1/c", "share_of_atoms": 0.5, "formation_energy_eV_per_atom": -1.045, "structure_is_from": "the Materials Project"}, {"formula": "LaPdPtGe2", "space_group": "P4/nmm", "share_of_atoms": 0.5, "formation_energy_eV_per_atom": -0.991, "structure_is_from": "OQMD"}], "energy_above_that_mixture_meV_per_atom": -1}, "notes_on_the_results": {"notes": ["The relaxed crystal is itself among the listed phases, one from Alexandria.", "No lower state came from starting with parallel spins."]}, "run_times": {"relaxation_and_ground_state": ["The learned potential PET-MAD, first guess at the structure, which DFT may not use (10 atoms): 11 s on 4 vCPUs (AMD EPYC).", "Our DFT code, r²SCAN single point, 5 runs (10 atoms): from 14 s (192 k-points, light settings) to 29 s (486 k-points) on 4 vCPUs (AMD EPYC), summing to 1.9 min.", "Our DFT code, r²SCAN relaxation (10 atoms, 196 k-points, 5 steps): 36 s on 4 vCPUs (AMD EPYC).", "Our DFT code, r²SCAN single point with band energies (10 atoms, 256 k-points, bands at 126 k-points): 16 s on 16 vCPUs (AMD EPYC).", "Our DFT code, r²SCAN single point with density of states (10 atoms, 147 k-points, 1,176-point k-mesh for the density of states): 13 s on 16 vCPUs (AMD EPYC).", "Our DFT code, r²SCAN+SOC single point with density of states (10 atoms, 147 k-points, 1,176-point k-mesh for the density of states): 50 s on 16 vCPUs (AMD EPYC).", "Together these used 32 vCPU-minutes."]}}